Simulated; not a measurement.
{"material": "amorphous MgAl₂O₄", "defect": "O vacancy", "method": "These results are calculated by density functional theory, in the hybrid HSE06 unless a key names another functional. The film is modelled by 6 periodic cells, with no surface, which were chosen from 8 for a low energy and a wide gap. First the learned potential PET-MAD-S 1.6 quenched them from the melt at about 60 K/ps, with springs to keep hot anions from pairing. r²SCAN then aged each by keeping whichever of over 100 local disturbances lowered it, and r²SCAN+rVV10 relaxed it to zero stress. Plain r²SCAN then relaxed its atoms once more. Each site is a random O atom of a cell. The film only relaxes about the defect, and isn't melted or annealed with it. The search can move the defect by a bond or more, and to another place at each charge. Our plane-wave PAW DFT code relaxed each charge at fixed volume and spin, first in r²SCAN (500 eV) from distorted starts and from the neighbouring charges' structures, and then in HSE06 (450 eV) from the best of those, at the k-point (¼, ¼, ¼), with Γ too for the band edges. Spin–orbit coupling and zero-point motion are left out. Charged cells have Kumagai and Oba's correction, and vertical levels that of Gake et al., both in our own code, with the film's dielectric constants from perturbation theory in r²SCAN, at Γ in one to three of its cells.", "known_error": "In our tests, mostly on vacancies, H and main-group guests in oxides and nitrides, a site's thermodynamic level in HSE06 moved by 0.05 eV in VASP at the same structures (root mean square), by 0.2 in a cell four times as large, and by 0.2 with 60% more starts, which moved a mean of six sites by 0.1. Most hardly moved, and a few by 1 eV or more. Those starts moved HSE06's vertical levels by 0.4 eV, and formation energies in both HSE06 and r²SCAN by 0.2, apart from two sites in Si₃N₄. Where we compared them, HSE06's gaps of such cells lay from about 1.5 eV under measured ones (SiO₂ and AlN) to about 1 over (Nb₂O₅), so whether a level near an edge is in a real film's gap isn't settled.", "check_against_measurements": "In HSE06, eleven vertical levels in amorphous oxides were 0.9 eV from measured absorption, photoemission and detrapping energies (root mean square), which misses our bar of 0.6, though an absorption also has the attraction that these leave out. The error in a change was 1.2 eV, against 2.1 for predicting none. HSE06's thermodynamic levels in two silicate glasses failed against redox potentials in melts: under 80% of pairs were in order, and changes were worse than predicting none. A melt compensates each charge and these cells don't, and the errors follow the defect's charge, by about 1 eV for each unit.", "definitions": "A level is the Fermi level at which two relaxed charges are equal in energy, whatever barrier lies between them. A vertical level keeps the atoms of its first charge, and has no attraction between electron and hole. Each method's edges are its own highest filled and lowest empty levels of the same cell with nothing added. They can be tail states, and they and the film's own traps can lie on the miscoordinated atoms that a fast quench leaves. U is the level at which a charge gains an electron less that at which it loses one. It is given only at sites where every carrier is on or beside the defect, so its mean needn't be the difference of the mean levels. A carrier counts as spread if under about half of it lies in a sphere of 15 atoms' volume. So small a cell can't hold a shallow, hydrogen-like state. A state with no unpaired electron is spin-restricted. Each method has its own state of each charge, which is the lowest that it found, except that one with a spread carrier has to be 0.7 eV lower to count, and one with a carrier trapped elsewhere 0.5 eV. Charges that weren't tried can be lower, as the film itself can trap further carriers. A bond is any contact within 0.45 Å of the covalent radii's sum that no third atom bridges at over 80°. Formation energies have the Fermi level at the method's own valence edge, and exchange atoms with O₂ molecules. They leave out what the glass itself gained, where undoing the defect shows a gain. That as first relaxed is of the vacancy where it was made, with no search. An atom's spin or share is that in its Voronoi cell.", "charges_tried": ["+2", "+1", "0", "−1", "−2"], "site": "3 of 6", "place_angstrom": [7.9, 4.92, 7.66], "bonds_of_the_O_that_was_there_in_r2scan": "Al at 1.78, Al at 2.08, Mg at 2.10, Mg at 2.10 Å", "the_host_cells_atoms_by_number_of_bonds_in_r2scan": {"Al": {"4": 21, "5": 7, "6": 2}, "Mg": {"4": 1, "5": 12, "6": 2}, "O": {"2": 1, "3": 33, "4": 24, "5": 2}}, "structure_before_relaxing_made_from_the_r2scan_host": {"lattice_angstrom": [[10.257, -0.256, -0.118], [-0.259, 10.876, 0.151], [-0.118, 0.155, 10.275]], "positions_angstrom": {"Al1": [0.08, 9.85, 8.34], "Al2": [6.68, 8.64, 2.42], "Al3": [3.93, 1.21, 4.32], "Al4": [9.48, 2.02, 6.4], "Al5": [6.28, 7.71, 5.24], "Al6": [9.36, 8.42, 5.81], "Al7": [4.27, 3.64, 5.58], "Al8": [3.64, 8.59, 7.14], "Al9": [1.14, 7.04, 7.9], "Al10": [1.78, 1.08, 2.44], "Al11": [5.8, 4.53, 0.41], "Al12": [5.27, 0.43, 6.73], "Al13": [1.16, 3.9, 8.46], "Al14": [3.77, 10.62, 1.13], "Al15": [3.07, 3.81, 2.87], "Al16": [6.64, 5.72, 3.09], "Al17": [9.56, 0.28, 4.12], "Al18": [2.87, 5.58, 10.23], "Al19": [6.79, 10.56, 4.98], "Al20": [8.69, 4.76, 9.25], "Al21": [5.14, 2.03, 1.68], "Al22": [5.71, 8.4, 9.66], "Al23": [9.44, 7.4, 2.66], "Al24": [7.99, 2.78, 1.18], "Al25": [7.28, 2.84, 4.12], "Al26": [9.57, 4.56, 3.01], "Al27": [2.18, 1.19, 9.65], "Al28": [8.18, 6.97, 7.84], "Al29": [7.14, -0.04, 0.46], "Al30": [7.73, 10.25, 8.13], "Mg31": [1.93, 0.37, 6.34], "Mg32": [3.72, 7.47, 2.18], "Mg33": [9.62, 1.3, 9.29], "Mg34": [0.47, 7.15, 0.47], "Mg35": [3.81, 6.49, 5.07], "Mg36": [9.17, 4.87, 5.99], "Mg37": [2.66, 8.81, 10.04], "Mg38": [5.04, 6.29, 7.92], "Mg39": [1.63, 9.12, 3.28], "Mg40": [6.68, 3.42, 6.85], "Mg41": [9.62, 10.1, 1.17], "Mg42": [0.87, 3.24, 1.13], "Mg43": [4.36, 3.18, 8.61], "Mg44": [1.13, 6.76, 5.01], "Mg45": [1.37, 3.26, 5.03], "O46": [3.25, 1.27, 1.29], "O47": [4.48, 5.37, 9.58], "O48": [2.63, 7.43, 3.85], "O49": [1.04, 8.44, 9.01], "O50": [4.62, 4.54, 7.04], "O51": [3.19, 4.61, 4.5], "O52": [8.31, 3.09, 5.68], "O53": [8.67, 1.04, 7.57], "O54": [1.17, 0.63, 8.26], "O55": [7.57, 4.23, 0.18], "O56": [0.3, 1.49, 5.36], "O57": [2.46, 2.87, 9.02], "O58": [6.73, 2.59, 2.36], "O59": [9.47, 3.14, 2.0], "O60": [7.78, 7.21, 5.97], "O61": [6.44, 10.02, 9.43], "O62": [7.67, 7.18, 2.67], "O63": [0.44, 3.57, 6.93], "O64": [4.27, 2.52, 3.14], "O65": [5.5, 8.2, 1.16], "O66": [8.5, 9.8, 5.03], "O67": [2.54, 6.92, 0.66], "O68": [5.88, 3.38, 5.03], "O69": [8.71, 8.76, 7.62], "O70": [2.98, 9.26, 1.77], "O71": [1.73, 5.55, 8.79], "O72": [5.24, 2.89, 0.17], "O73": [3.17, 2.18, 5.63], "O74": [6.64, 7.19, 8.77], "O75": [5.64, 0.32, 1.32], "O76": [9.32, 6.39, 9.23], "O77": [0.14, 8.65, 1.71], "O78": [5.43, 0.59, 4.91], "O79": [5.48, 1.95, 7.55], "O80": [5.45, 5.27, 1.91], "O81": [2.43, 11.02, 3.89], "O82": [-0.14, 8.08, 4.34], "O83": [3.36, -0.14, 9.6], "O84": [0.92, 1.26, 0.61], "O85": [2.45, 7.29, 6.71], "O86": [10.0, 3.5, 9.45], "O87": [0.29, 0.18, 2.87], "O88": [7.74, 9.83, 1.75], "O89": [5.58, 6.46, 4.23], "O90": [3.52, 10.31, 6.87], "O91": [0.55, 9.61, 6.58], "O92": [10.09, 6.56, 6.64], "O93": [2.58, 4.32, 1.26], "O94": [8.13, 1.36, 0.19], "O95": [7.96, 1.1, 4.1], "O96": [-0.27, 6.12, 2.09], "O97": [4.14, 8.21, 8.82], "O98": [6.49, 10.28, 6.78], "O99": [9.13, 10.2, 9.5], "O100": [7.89, 4.6, 3.61], "O101": [4.93, 7.65, 6.36], "O102": [0.27, 4.95, 4.59], "O103": [1.63, 2.76, 3.06], "O104": [6.18, 9.08, 4.08]}}, "gap_in_hse06_ev": 5.14, "gap_in_r2scan_ev": 4.09, "levels": [{"charges": "+2/+1", "above_valence_edge_in_hse06_ev": 3.43, "below_conduction_edge_in_hse06_ev": 1.7, "above_valence_edge_in_r2scan_ev": 2.53}, {"charges": "+1/0", "above_valence_edge_in_hse06_ev": 3.18, "below_conduction_edge_in_hse06_ev": 1.95, "above_valence_edge_in_r2scan_ev": 2.36}, {"charges": "0/−1", "above_valence_edge_in_hse06_ev": 5.48, "below_conduction_edge_in_hse06_ev": -0.34, "above_valence_edge_in_r2scan_ev": 4.64, "notes_on_hse06": ["Here it lies above the conduction edge, so charge −1 is at best metastable."]}, {"charges": "−1/−2", "above_valence_edge_in_hse06_ev": 5.73, "below_conduction_edge_in_hse06_ev": -0.59, "above_valence_edge_in_r2scan_ev": 4.92, "notes_on_hse06": ["Here it lies above the conduction edge, so charge −2 is at best metastable."]}, {"charges": "+2/0", "above_valence_edge_in_hse06_ev": 3.31, "below_conduction_edge_in_hse06_ev": 1.83, "above_valence_edge_in_r2scan_ev": 2.45}], "vertical_levels": [{"from_charge": "+1", "to_charge": "+2", "above_valence_edge_in_hse06_ev": 0.73, "below_conduction_edge_in_hse06_ev": 4.41}, {"from_charge": "+1", "to_charge": "0", "above_valence_edge_in_hse06_ev": 4.55, "below_conduction_edge_in_hse06_ev": 0.59}, {"from_charge": "0", "to_charge": "+1", "above_valence_edge_in_hse06_ev": 1.48, "below_conduction_edge_in_hse06_ev": 3.66}, {"from_charge": "−1", "to_charge": "0", "above_valence_edge_in_hse06_ev": 4.22, "below_conduction_edge_in_hse06_ev": 0.92}, {"from_charge": "−2", "to_charge": "−1", "above_valence_edge_in_hse06_ev": 4.4, "below_conduction_edge_in_hse06_ev": 0.74}], "u_by_charge_in_hse06_ev": {"+1": -0.25, "0": 2.3, "−1": 0.24}, "neutral_formation_energy_as_first_relaxed_in_hse06_ev": 6.21, "neutral_formation_energy_as_first_relaxed_in_r2scan_ev": 6.49, "states_in_hse06": [{"charge": "+2", "unpaired_electrons": 0, "lowest_of_the_charges_tried_at_fermi_levels": "below 3.31 eV", "formation_energy_in_hse06_ev": -0.4, "formation_energy_in_r2scan_ev": 1.59, "correction_included_in_hse06_ev": 0.62, "O_atoms_that_moved_over_1.2_angstrom_and_may_have_moved_the_defect": 2, "unpaired_electrons_tried_in_either_method": [0], "starts": {"HSE06": 1, "r²SCAN": 11}, "largest_force_ev_per_angstrom": 0.038, "relaxed_positions_of_atoms_that_moved_over_0.15_angstrom": {"Al1": [0.16, 9.9, 8.51], "Al5": [6.14, 7.64, 5.21], "Al6": [9.49, 8.85, 5.83], "Al7": [4.27, 3.49, 5.63], "Al8": [3.44, 8.45, 7.13], "Al9": [0.98, 6.96, 8.27], "Al11": [5.93, 4.54, 0.3], "Al12": [5.13, 0.29, 6.71], "Al17": [9.45, 0.48, 4.05], "Al20": [8.68, 4.61, 8.94], "Al23": [9.46, 7.48, 2.93], "Al28": [7.98, 7.15, 7.72], "Mg31": [1.95, 0.5, 6.46], "Mg32": [3.97, 7.37, 2.27], "Mg34": [0.88, 7.25, 1.03], "Mg35": [3.84, 6.22, 5.04], "Mg36": [8.4, 4.95, 5.72], "Mg39": [1.95, 9.12, 3.31], "Mg40": [6.88, 2.78, 6.89], "O49": [0.93, 8.41, 9.32], "O50": [4.29, 4.6, 6.96], "O52": [8.39, 2.98, 5.52], "O53": [8.58, 1.18, 7.57], "O55": [7.72, 4.34, 0.08], "O58": [6.77, 2.76, 2.3], "O60": [7.52, 6.87, 6.03], "O63": [0.61, 3.47, 6.97], "O67": [2.76, 6.88, 0.76], "O68": [5.91, 3.28, 5.15], "O69": [8.65, 8.79, 7.48], "O70": [3.18, 9.17, 1.81], "O71": [1.72, 5.52, 8.99], "O72": [5.38, 2.89, 0.11], "O76": [7.64, 4.46, 7.58], "O77": [0.26, 8.76, 2.07], "O78": [5.32, 0.46, 4.9], "O79": [5.3, 1.82, 7.52], "O80": [5.55, 5.35, 1.76], "O82": [-0.27, 7.93, 4.72], "O85": [2.01, 7.28, 6.87], "O87": [0.15, 0.37, 2.83], "O89": [5.49, 6.51, 4.04], "O90": [3.41, 10.18, 6.87], "O91": [0.62, 9.71, 6.77], "O92": [9.46, 6.19, 8.25], "O95": [7.78, 1.09, 3.99], "O96": [-0.19, 6.24, 2.3], "O101": [4.73, 7.53, 6.3], "O102": [0.17, 5.0, 4.76]}}, {"charge": "+1", "unpaired_electrons": 1, "carriers": "on or beside the defect", "formation_energy_in_hse06_ev": 3.03, "formation_energy_in_r2scan_ev": 4.12, "correction_included_in_hse06_ev": 0.15, "O_atoms_that_moved_over_1.2_angstrom_and_may_have_moved_the_defect": 1, "atoms_with_most_spin": [{"atom": "Al20", "spin": 0.47, "from_where_the_vacancy_was_made_angstrom": 1.8, "bonds": "O at 1.75, O at 1.78, O at 1.82 Å"}, {"atom": "Mg34", "spin": 0.13, "from_where_the_vacancy_was_made_angstrom": 4.8, "bonds": "O at 1.96, O at 1.98, O at 1.99, O at 2.15 Å"}], "unpaired_electrons_tried_in_either_method": [1], "starts": {"HSE06": 1, "r²SCAN": 22}, "largest_force_ev_per_angstrom": 0.022, "relaxed_positions_of_atoms_that_moved_over_0.15_angstrom": {"Al28": [8.08, 6.98, 7.61], "Mg34": [0.68, 7.16, 0.71], "Mg36": [9.28, 4.8, 6.1], "Mg39": [1.78, 9.12, 3.25], "O49": [0.96, 8.36, 9.14], "O76": [7.93, 5.01, 7.73], "O89": [5.56, 6.56, 4.11], "O92": [9.91, 6.53, 6.97]}}, {"charge": "0", "unpaired_electrons": 0, "carriers": "on or beside the defect", "lowest_of_the_charges_tried_at_fermi_levels": "above 3.31 eV", "formation_energy_in_hse06_ev": 6.21, "formation_energy_in_r2scan_ev": 6.49, "unpaired_electrons_tried_in_either_method": [0, 2], "starts": {"HSE06": 1, "r²SCAN": 31}, "largest_force_ev_per_angstrom": 0.02, "relaxed_positions_of_atoms_that_moved_over_0.15_angstrom": {"Al20": [8.56, 4.62, 9.05], "Al28": [8.13, 7.15, 7.9], "Mg36": [9.01, 5.06, 5.79], "Mg40": [6.87, 3.05, 6.96], "O50": [4.42, 4.57, 7.03], "O60": [7.76, 7.07, 6.06], "O68": [5.94, 3.28, 5.16], "O76": [9.21, 6.28, 9.08]}}, {"charge": "−1", "unpaired_electrons": 1, "carriers": "on or beside the defect", "formation_energy_in_hse06_ev": 11.7, "formation_energy_in_r2scan_ev": 11.13, "correction_included_in_hse06_ev": 0.26, "shortest_new_or_shortened_unbridged_contacts_between_the_films_cations": ["Al20–Mg36 at 3.01 Å"], "atoms_with_most_spin": [{"atom": "Mg40", "spin": 0.16, "from_where_the_vacancy_was_made_angstrom": 2.1, "bonds": "O at 2.02, O at 2.04, O at 2.05 Å"}, {"atom": "Mg38", "spin": 0.14, "from_where_the_vacancy_was_made_angstrom": 3.0, "bonds": "O at 1.97, O at 2.00, O at 2.05, O at 2.10 Å"}, {"atom": "Al20", "spin": 0.12, "from_where_the_vacancy_was_made_angstrom": 1.6, "bonds": "O at 1.80, O at 1.82, O at 1.92, Mg at 3.01 Å"}], "unpaired_electrons_tried_in_either_method": [1], "starts": {"HSE06": 1, "r²SCAN": 23}, "largest_force_ev_per_angstrom": 0.019, "relaxed_positions_of_atoms_that_moved_over_0.15_angstrom": {"Al11": [5.88, 4.54, 0.27], "Al20": [8.63, 4.66, 9.02], "Al28": [8.15, 7.15, 7.9], "Mg35": [3.83, 6.33, 5.15], "Mg36": [9.3, 4.85, 6.08], "Mg38": [5.18, 6.1, 7.85], "Mg40": [6.78, 3.24, 6.95], "O50": [4.18, 4.66, 6.89], "O79": [5.34, 1.93, 7.5], "O80": [5.54, 5.29, 1.79]}}, {"charge": "−2", "unpaired_electrons": 0, "carriers": "on or beside the defect", "formation_energy_in_hse06_ev": 17.42, "formation_energy_in_r2scan_ev": 16.04, "correction_included_in_hse06_ev": 0.92, "shortest_new_or_shortened_unbridged_contacts_between_the_films_cations": ["Al20–Mg40 at 2.90 Å", "Al28–Mg36 at 2.97 Å"], "unpaired_electrons_tried_in_either_method": [0], "starts": {"HSE06": 1, "r²SCAN": 18}, "largest_force_ev_per_angstrom": 0.023, "relaxed_positions_of_atoms_that_moved_over_0.15_angstrom": {"Al4": [9.55, 2.15, 6.42], "Al20": [8.56, 4.4, 9.0], "Al22": [5.6, 8.5, 9.77], "Al28": [8.02, 6.97, 8.14], "Mg34": [0.38, 7.0, 0.38], "Mg36": [8.72, 5.33, 5.76], "Mg38": [5.43, 6.11, 7.86], "Mg39": [1.69, 9.12, 3.42], "Mg40": [6.95, 3.0, 7.04], "O50": [4.41, 4.58, 7.03], "O52": [8.43, 3.24, 5.63], "O60": [8.0, 7.22, 5.28], "O62": [7.65, 7.23, 2.51], "O63": [0.66, 3.48, 6.95], "O65": [5.37, 8.37, 1.26], "O68": [5.95, 3.27, 5.2], "O69": [8.59, 8.66, 7.58], "O74": [6.63, 7.26, 9.2], "O76": [9.28, 6.09, 9.12], "O77": [0.02, 8.61, 1.47], "O82": [0.01, 8.19, 4.18], "O86": [10.13, 3.39, 9.52], "O92": [10.18, 6.6, 6.46]}}]}